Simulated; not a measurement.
{"formula": "PtS2", "space_group": "P-3m1", "property": "an insulator's gap by self-consistent GW, with excitons in the screening", "method": {"name": "QSGW with the vertex, starting from the crystal as relaxed in r²SCAN+rVV10", "program": "VASP 6.6.1; our DFT code", "as_run": ["QSGW with the vertex, by VASP on top of our DFT code's G₀W₀, on the structure that r²SCAN+rVV10 relaxed in our DFT code, without spin–orbit coupling or phonons. Starting from HSE06, the levels and orbitals are iterated in both G and the screening, first plainly and then with the attraction between electrons and holes in the screening."], "by_quantity": ["band gap, least direct gap: QSGW with the vertex"], "in_general": "Quasiparticle self-consistent GW, with a vertex that adds the attraction between electrons and holes to its screening, and so removes most of plain QSGW's excess. A like method missed measured gaps by 0.3 eV on average over 101 crystals (Großmann and colleagues, 2025). Spin–orbit coupling and phonons, which both narrow gaps, are left out. Our DFT code calculates the first step and VASP the further cycles. Our own scripts extrapolate the first step in plane waves and k-points, add the cycles' change, corrected for their coarse mesh, and interpolate onto denser bands.", "caveats": ["The vertex's step is from 36 k-points, with 11 filled bands and 25 empty ones. The numerical error is about ±0.15 eV, its largest part from the vertex's bands and cycles."]}, "notes": ["QSGW with the vertex, by VASP on top of our DFT code's G₀W₀, on the structure that r²SCAN+rVV10 relaxed in our DFT code, without spin–orbit coupling or phonons. Starting from HSE06, the levels and orbitals are iterated in both G and the screening, first plainly and then with the attraction between electrons and holes in the screening.", "The attraction between electrons and holes makes the electrons screen more strongly, and that is what narrows the gap.", "Spin–orbit coupling on Pt can narrow the gap by tenths of an eV or more where its p or d states form a band edge, above all a degenerate one."], "values": {"band_gap_by_QSGW_with_the_vertex_in_eV": 1.08, "least_direct_gap_by_QSGW_with_the_vertex_in_eV": 1.44}, "structure": {"cell": {"a": 3.552, "c": 5.127}, "sites": [["Pt", "1a", 0, 0, 0], ["S", "2d", "1/3", "2/3", 0.2391]], "relaxed_in": "r²SCAN+rVV10", "starting_structure": "a measured one from the Crystallography Open Database"}, "notes_on_the_results": {"notes": ["Band gap by QSGW with the vertex: 1.08 eV, indirect, from Γ to a point near k = (0.01, 0.28, 0.3). The least direct gap is 1.44 eV, at a point near k = (0, 0.26, 0.28). Here k is in the reciprocal axes of the conventional cell.", "Between the two edge states HSE06 gives a gap of 1.22 eV, one step of GW from it gives 1.32, QSGW gives 1.21 and QSGW with the vertex gives 1.08."], "on_the_method": {"uncertainty_of_the_calculation": {"band gap": "0.15 eV"}}}, "run_times": {"this_calculation": ["Our DFT code, G₀W₀@HSE06 quasiparticle energies with their ground state (3 atoms, 144 k-points, 142 bands, 100 eV screening cutoff): 2.2 min on 4 vCPUs (Intel Xeon).", "Our DFT code, G₀W₀@HSE06 quasiparticle energies with their ground state (3 atoms, 288 k-points, 142 bands, 100 eV screening cutoff): 7.1 min on 16 vCPUs (Intel Xeon).", "Our DFT code, G₀W₀@r²SCAN quasiparticle energies with their ground state, 3 runs (3 atoms, 9 k-points): from 3 s (142 bands, 100 eV screening cutoff) to 95 s (1,033 bands, 400 eV screening cutoff) on 4 vCPUs (Intel Xeon), summing to 2.5 min.", "Our DFT code, G₀W₀@r²SCAN quasiparticle energies with their ground state (3 atoms, 9 k-points, 1,885 bands, 600 eV screening cutoff): 3.0 min on 16 vCPUs (Intel Xeon).", "Our DFT code, r²SCAN+rVV10 single point with band energies (3 atoms, 450 k-points, bands at 45 k-points): 9 s on 4 vCPUs (Intel Xeon)."]}}